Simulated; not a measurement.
{"formula": "MgPtCuZn", "space_group": "F-43m", "property": "Bader charges", "method": {"name": "r²SCAN, with Bader's analysis of the density", "program": "our DFT code", "known_error": "In our tests on over 100 crystals, our DFT code's and VASP's mean charges of an element differed by 0.01 e in the median, and by about 0.3 e at most, in perchlorates, where our DFT code's match a calculation with all the electrons."}, "notes": ["A Bader charge is not an oxidation state: in a salt it's usually smaller, and in an alloy it also counts how the atoms share the space.", "Our own script averages the atoms' charges, and gives any maximum of the density on a bond between two like atoms of a non-metal or metalloid to those atoms.", "Electrons between the atoms, as in an electride, count as an atom's unless the density has a maximum there.", "The values leave out spin–orbit coupling."], "structure": {"cell": {"a": 6.11}, "sites": [["Mg", "4a", 0, 0, 0], ["Pt", "4c", 0.25, 0.25, 0.25], ["Cu", "4d", 0.75, 0.75, 0.75], ["Zn", "4b", 0.5, 0.5, 0.5]], "relaxed_in": "r²SCAN", "starting_structure": "a calculated one from the Open Quantum Materials Database"}, "values": {"mean_charges_e": {"Mg": 1.61, "Pt": -1.69, "Cu": -0.25, "Zn": 0.33}, "mean_basin_volumes_Å3": {"Mg": 5.1, "Pt": 24.8, "Cu": 14.8, "Zn": 12.4}}, "ground_state": {"method": "r²SCAN", "program": "our DFT code", "energy_above_hull_meV_per_atom": 61, "magnetic_order": "none"}, "run_times": {"this_property": ["Our DFT code, r²SCAN single point with Bader charges (4 atoms, 16×16×16 k-mesh): 10 s on 4 vCPUs (Intel Xeon)."]}}